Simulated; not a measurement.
{"formula": "Li2Mg2US6", "space_group": "C2/m", "property": "effective masses", "method": {"name": "r²SCAN without spin–orbit coupling or phonons, as the bare bands' conductivity masses, averaged over each edge's carriers at 300 K", "program": "The DFT code and BoltzTraP2 26.3.1"}, "notes": ["A carrier's mass is the harmonic mean over directions.", "The distance to the next band is the least at one k-point, among the states within 0.1 eV of the edge.", "A density-of-states mass gives the effective density of states at 300 K, and can lie under the conductivity mass where a band isn't parabolic.", "Values are capped at 50 mₑ. A heavier mass is only rough, and the interpolation's noise can make it far too light.", "In reality an actinide's 5f bands are much changed by spin–orbit coupling and by correlation, which are left out, so the figures for any edge that is made of them are only a rough guide.", "Coordinates of k are in the reciprocal axes of the conventional cell.", "The remaining notes are on the crystal's structure and ground state.", "With spin–orbit coupling a gap in r²SCAN is usually too narrow, so it needn't be nearer the real one than the gap without."], "caution": "Some of these results are doubtful; see the notes after them.", "values": {"electron_mass_mₑ": "over 50", "electron_masses_by_direction_mₑ": {"at 16° from a": "over 50", "along b": "over 50", "at 16° from the normal to the ab plane": "over 50"}, "electron_density_of_states_mass_mₑ": 33, "effective_density_of_conduction_states_at_300_K_per_cm3": 4.8e+21, "conduction_bottom_at": "zone-boundary point k = (0.5, 0.5, −0.5)", "distance_to_the_next_conduction_band_eV": 0.25, "hole_mass_mₑ": 1.1, "hole_masses_by_direction_mₑ": {"along b": 0.57, "at 13° from [101]": 1.1, "at 13° from [10−1]": 5.8}, "hole_density_of_states_mass_mₑ": 1.5, "effective_density_of_valence_states_at_300_K_per_cm3": 4.8e+19, "valence_top_at": "zone-boundary point k = (0, 1, 0)", "distance_to_the_next_valence_band_eV": 0.34}, "structure": {"cell": {"a": 6.445, "b": 11.056, "c": 6.483, "beta": 108.96}, "sites": [["Li", "4g", 0, 0.1656, 0], ["Mg", "4h", 0, 0.3323, 0.5], ["U", "2c", 0, 0, 0.5], ["S", "4i", 0.2477, 0, 0.2646], ["S", "8j", 0.239, 0.1653, 0.7395]], "relaxed_in": "r²SCAN", "starting_structure": "a calculated one from the Alexandria database"}, "ground_state": {"method": "r²SCAN", "program": "dft", "energy_above_hull_meV_per_atom": 62, "magnetic_order": "none"}, "notes_on_the_results": {"notes": ["Electrons, whose edge lies at the zone-boundary point k = (0.5, 0.5, −0.5): 130 mₑ at 16° from a, 200 along b and 230 at 16° from the normal to the ab plane, with a harmonic mean of 180. Their density-of-states mass, with all bands and valleys, is 33.2 mₑ. At the edge's own wavevector, the next band lies 0.43 eV higher. Among the states within 0.1 eV of the edge, that vertical distance falls to about 0.25 eV.", "HSE06 puts the conduction bottom at zone-boundary point k = (0, 1, 0.5), so the electrons' masses may differ from these.", "The gap of these bands, 0.99 eV, is well under HSE06's with spin–orbit coupling, 1.97, so their edges may be other states than the real ones, or have other shapes.", "The remaining notes are on the crystal's structure and ground state.", "At its size, the gap in r²SCAN is typically 20 to 40% too narrow, by our tests, and can be under half the real one."], "on_the_method": {"known_error": "We have no test on bands as narrow as its electrons', whose masses depend strongly on the functional, and whose real carriers often hop as small polarons."}}, "run_times": {"this_property": ["r²SCAN single point with band energies, 5 runs (11 atoms, 96 k-points): from 7 s (bands at 77 k-points) to 18 s (bands at 320 k-points) on 16 vCPUs (Intel Xeon), summing to 68 s.", "BoltzTraP2, band interpolation and Boltzmann transport (11 atoms, 6 bands, 563 irreducible k-points): 5 s on 4 vCPUs (AMD EPYC).", "Together these used 18 vCPU-minutes."]}}